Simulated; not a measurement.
{"formula": "BaNi2SnSb", "space_group": "P4/nmm", "property": "Mössbauer parameters", "of": {"nucleus": "119Sn"}, "method": {"name": "r²SCAN", "program": "dft", "known_error": "In our tests its isomer shifts missed 27 measured ones by 0.12 mm/s on average, and its splittings were typically a quarter off, and too large for tin(II)."}, "notes": ["The parameters are for atoms at rest. Velocities are for the γ ray of 23.87 keV. The splitting has the sign of eQVzz, for the excited level's tabulated quadrupole moment Q of −132 mb (Stone, IAEA, INDC(NDS)-0833, 2021).", "The isomer shift is against CaSnO₃ or SnO₂, from the density at the nucleus by a straight line that is fitted to the measured shifts of 27 sites. How well it ranks similar crystals hasn't been tested.", "Spin–orbit coupling is left out, which can move the gradients at and beside Sn and Sb. In our tests it moved some heavy elements' by next to nothing, and Bi's in Bi₂Se₃ by over half."], "values": {"sites": {"Sn": {"isomer_shift_mm_per_s": 1.87, "quadrupole_splitting_mm_per_s": 1.19, "Vzz_1e21_V_per_m2": -14.4, "asymmetry": 0, "Vzz_axis": "along c"}}}, "structure": {"origin_choice": 2, "cell": {"a": 4.547, "c": 10.575}, "sites": [["Ba", "2c", 0.25, 0.25, 0.2423], ["Ni", "2a", 0.75, 0.25, 0], ["Ni", "2c", 0.25, 0.25, 0.6269], ["Sn", "2b", 0.75, 0.25, 0.5], ["Sb", "2c", 0.25, 0.25, 0.8806]], "relaxed_in": "r²SCAN", "starting_structure": "a calculated one from the Open Quantum Materials Database"}, "ground_state": {"method": "r²SCAN", "program": "dft", "energy_above_hull_meV_per_atom": 108, "magnetic_order": "none"}, "notes_on_the_results": {"notes": ["By Löwdin's projections, Sn's valence shell holds 1.41 s and 2.82 p electrons, of which the p orbital along the axis of Vzz holds 1.07 electrons, and the two across it 0.87 each on average. These counts move charge from anions to cations, so they compare only between sites with like neighbours, and to about 0.03 electron. In our tests an imbalance of under 0.2 electron followed the gradient poorly. In a few test crystals an s electron was worth about +3.6 mm/s of shift, and a p electron −0.4."]}, "run_times": {"this_property": ["r²SCAN single point with electric field gradients (10 atoms, 1,800 k-points): 20 s on 16 vCPUs (AMD EPYC).", "r²SCAN single point with electric field gradients (10 atoms, 800 k-points): 38 s on 4 vCPUs (AMD EPYC).", "r²SCAN single point (10 atoms, 384 k-points): 82 s on 4 vCPUs (Intel Xeon).", "Together these used 13 vCPU-minutes."]}}